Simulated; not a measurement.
{"step": "CH3NH2* → CH3NH* + H*", "face": "HfSi(210)", "about": "Part of a network of reactions for the thermal atomic layer deposition of HfSi on itself. The slab was cut from the crystal at rev-vdW-DF2's lattice (a = 6.878, b = 3.778, c = 5.234 Å), and is 6.0 Å thick, with its lowest 42% of atoms held and Si outermost. In rev-vdW-DF2 it had the lowest surface energy of 39 endings of 9 low-index faces that aren't polar, each in its smallest cell, at chemical potentials midway between those of the film's equilibria with its two neighbouring solids. In rev-vdW-DF2's tests of this slab with Cl, CO and an adatom, a finer k-mesh than the energies' moved an energy of adsorption by up to 0.004 eV (0.2%), a wider cell (where the site was the same) by 0.009 eV (0.5%), and more held layers by 0.07 eV (4.1%), where the percentages are of those energies' mean size.", "method": "Plane-wave PAW DFT in our DFT code. rev-vdW-DF2 made the structures and vibrations, from starts that learned potentials proposed, and r²SCAN+rVV10, optB88-vdW and RPBE are single points on those structures. optB88-vdW is close kin to rev-vdW-DF2, so their agreement shows little, and RPBE has no dispersion, so it binds large fragments too weakly. A star marks what is adsorbed. Each fragment is alone in its cell on a clean face, where a film that grows is crowded and rough. Energies are electronic, with no zero-point energy unless they say so. The slab is Hf24Si24, with its lowest 20 atoms held, in a cell of 1.07 nm² by 22.5 Å, with a dipole correction. Its k-mesh is 2×2 shifted for structures and 3×3 for energies, which are extrapolated from a Gaussian smearing of 0.2 eV. Each energy had a search for lower electronic states. rev-vdW-DF2's also tested for a magnet, and the other methods have spin only where it found one. Wavenumbers are with the slab held still, so by the reduced mass the stretch of a bond to one of its atoms is too low, by up to about half where that atom is much the lighter. Reactants and products are each at their lowest found, and apart, from runs that aren't among those timed here. Free molecules and solids were relaxed in rev-vdW-DF2 too, in cells and meshes of their own, and each method has one cutoff for them and the slab. Atoms count as bonded within 1.22 times the sum of their covalent radii plus 0.1 Å, and hollows of different stacking aren't told apart.", "search": "The learned potential PET-MAD began 18 scans and 40 guesses with the bonds half made, and refined the lowest, which it also tried at 24 other places. Another learned potential climbed from 32 copies of the lowest tops. DFT tried 4 of the lowest paths, and a lower one may exist. Moves between sites and conformers are taken to be faster than the step. One calculator jumped between all these structures, which is the likely cause of any warning on its trajectory's energy.", "known_errors": ["Against 15 barriers of small molecules on Ru, Rh, Ir and NiAl, derived from measurements (three are those of functionals that match molecular beams, one of them RPBE), the mean absolute error was 0.41 eV (46% of the mean size) in rev-vdW-DF2, 0.50 (55%) in r²SCAN+rVV10, 0.35 (39%) in optB88-vdW and 0.16 (18%) in RPBE. On average rev-vdW-DF2 put the 7 from the gas 0.56 eV (77%) too low, the 5 splittings on the surface 0.29 eV (31%) too low and the 3 recombinations 0.28 eV (22%) too high. In rev-vdW-DF2, 29 differences between them of over 0.2 eV (0.87 on average) were 58% off, and 86% had the right sign. So rev-vdW-DF2 missed our pass mark (0.2 eV and 25%, with differences under 50% off and 85% right in sign). RPBE met it. Trends between faces are barely tested. No measured case had a halogen, a precursor or a large ligand, or was on Mo or a silicide.", "A random 162 steps were searched again on PET-MAD alone, about three times as hard and from another seed. In rev-vdW-DF2 its top was over 0.1 eV lower (about 14% of a typical barrier) in 24, and that much higher in 11. Only 10 of the lower ones were converged saddles that lead to the products, and those were at most 0.5 eV lower.", "As a test of the program alone, VASP made r²SCAN+rVV10 single points on the same structures for 1099 steps of smaller fragments without spin. Its barriers differed from our DFT code's by a mean 0.004 eV (0.6% of their mean size), and by at most 0.03."], "outcome": "The top is a saddle that was converged on DFT's forces, with a negative curvature along its mode. DFT relaxations from its two sides gave the structures before and after it. Those could stop at 0.05 eV/Å, so either may be a shelf and no true minimum.", "top_above_the_reactants_eV": {"rev-vdW-DF2": 1.12, "r²SCAN+rVV10": 1.22, "optB88-vdW": 1.16, "RPBE": 1.23, "range": "0.11 eV, 9% of their mean size (0.10 eV without RPBE)"}, "top_above_the_free_molecule_eV": {"rev-vdW-DF2": -0.37, "r²SCAN+rVV10": -0.39, "optB88-vdW": -0.37, "RPBE": 0.32, "range": "0.71 eV, 196% of their mean size (0.02 eV without RPBE)", "signs": "differ, but only by RPBE's"}, "reaction_energy_eV": {"rev-vdW-DF2": 0.37, "r²SCAN+rVV10": 0.44, "optB88-vdW": 0.39, "RPBE": 0.6, "range": "0.23 eV, 51% of their mean size (0.07 eV without RPBE)", "signs": "agree"}, "rates": {"about": "By transition-state theory, at kT/h over the highest in free energy of the top and the two sides, with no tunnelling, diffusion or count of equivalent paths. Where two fragments meet, a constant is per site, and is to be multiplied by both coverages. The adsorbate's atoms vibrate harmonically on a rigid slab, with imaginary modes and those under 50 cm⁻¹ raised to that, which understates the entropy of what is loosely bound.", "°C": [200, 300, 400], "forward": {"rev-vdW-DF2_zero_point_change_to_the_top_eV": -0.22, "rev-vdW-DF2_prefactor_over_the_top_at_300_°C_per_s": "3.4e+12", "log10_rate_constant_per_s": {"rev-vdW-DF2": [2.9, 4.6, 5.9], "r²SCAN+rVV10": [1.9, 3.8, 5.1], "optB88-vdW": [2.5, 4.3, 5.6], "RPBE": [1.7, 3.6, 5.0], "range": [1.2, 1.0, 0.9], "range_without_RPBE": [1.0, 0.8, 0.8]}}, "backward": {"rev-vdW-DF2_zero_point_change_to_the_top_eV": -0.06, "rev-vdW-DF2_prefactor_over_the_top_at_300_°C_per_s": "2.5e+13", "log10_rate_constant_per_s": {"rev-vdW-DF2": [6.0, 7.3, 8.3], "r²SCAN+rVV10": [5.7, 7.1, 8.1], "optB88-vdW": [5.8, 7.2, 8.2], "RPBE": [7.2, 8.4, 9.2], "range": [1.5, 1.3, 1.1], "range_without_RPBE": [0.3, 0.2, 0.2]}}, "from_the_gas": {"about": "Of an ideal gas that is trapped at every collision, and then either leaves or takes this step, on 15 sites a nm².", "collisions_per_site_and_s_at_10_Pa": [14000.0, 13000.0, 12000.0], "log10_chance_per_collision": {"rev-vdW-DF2": [0.0, -0.1, -0.3], "r²SCAN+rVV10": [0.0, -0.1, -0.2], "optB88-vdW": [0.0, -0.1, -0.3], "RPBE": [-6.0, -5.5, -5.1], "range": [6.0, 5.4, 4.9], "range_without_RPBE": [0.0, 0.0, 0.1]}}}, "in_rev-vdW-DF2": {"apart": {"CH3NH2*": "N to 1 Hf", "CH3NH*": "N to 1 Hf and 1 Si", "H*": "H to 2 Hf"}, "along_the_path": {"before": {"eV_against_the_top_on_the_structures_mesh": -1.1, "parting_N5–H6_Å": 1.03, "bonded": "N to 1 Hf"}, "top": {"eV_against_the_top_on_the_structures_mesh": 0.0, "parting_N5–H6_Å": 1.52, "bonded": "N to 1 Hf; H to 1 Hf"}, "after": {"eV_against_the_top_on_the_structures_mesh": -0.64, "parting_N5–H6_Å": 2.5, "bonded": "N to 1 Hf; H to 2 Hf"}}, "at_the_top": {"bonds_to_the_slab_Å": {"N5–Hf(s)": [2.16], "H6–Hf(s)": [2.02]}, "own_bonds_Å": {"C1–H2": 1.1, "C1–H3": 1.11, "C1–H4": 1.1, "C1–N5": 1.46, "N5–H7": 1.02}, "bader_charge_e": -0.51, "bader_charges_e": {"C1": 0.33, "H2": 0.01, "H3": 0.0, "H4": 0.01, "N5": -1.08, "H6": -0.13, "H7": 0.36}, "work_function_eV": {"clean": 4.4, "with_it": 4.0}, "d_band_centre_of_the_bonded_atoms_when_clean_eV": 1.36, "largest_move_of_a_slab_atom_Å": 0.22, "wavenumbers_cm-1": "1173i 82 92 144 209 224 418 600 850 1028 1049 1079 1292 1353 1392 1426 1435 2875 2948 2988 3406", "structure_Å": "C1 0.00 0.00 2.63; H2 -0.14 0.28 3.68; H3 0.02 -1.11 2.56; H4 0.98 0.37 2.30; N5 -1.06 0.57 1.80; H6 -1.49 -0.41 0.72; H7 -1.96 0.55 2.29; Hf(s) -1.00 1.30 -0.23"}}, "notes": ["No barrier was sought between the gas and its adsorbed state."], "run_times": ["a search for a fragment's poses with the learned potential PET-MAD (55 atoms): 161 s on 16 vCPUs (Intel Xeon).", "a search for a step's saddles with the learned potential PET-MAD (55 atoms): 479 s on 16 vCPUs (Intel Xeon).", "rev-vdW-DF2 search for a saddle and its ends in our DFT code, with the learned potential PET-MAD choosing the steps, 2 runs (55 atoms): 314 to 541 s each on 16 vCPUs (AMD EPYC, Intel Xeon).", "rev-vdW-DF2 relaxation of a slab in our DFT code (48 atoms): 69 s on 16 vCPUs (Intel Xeon).", "rev-vdW-DF2 single point on a slab in our DFT code, with a search for lower electronic states, 3 runs (48 to 55 atoms): 25 to 296 s each on 16 vCPUs (Intel Xeon).", "r²SCAN+rVV10 single point on a slab in our DFT code, with a search for lower electronic states, 2 runs (48 to 55 atoms): 90 to 326 s each on 16 vCPUs (AMD EPYC, Intel Xeon).", "optB88-vdW single point on a slab in our DFT code, with a search for lower electronic states, 2 runs (48 to 55 atoms): 50 to 183 s each on 16 vCPUs (AMD EPYC, Intel Xeon).", "RPBE single point on a slab in our DFT code, with a search for lower electronic states, 2 runs (48 to 55 atoms): 24 to 44 s each on 16 vCPUs (AMD EPYC).", "searches for saddles and their ends with a learned potential, and not DFT (55 atoms): 16 s on one shared H100.", "rev-vdW-DF2 force constants of an adsorbate by finite differences in our DFT code, 2 runs (55 atoms): 319 to 621 s each on 16 vCPUs (Intel Xeon)."]}